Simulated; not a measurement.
{"formula": "SnGeS3", "space_group": "P2_1/c", "property": "an insulator's gap by self-consistent GW, the same whatever the starting functional", "method": {"name": "QSGW, starting from the crystal as relaxed in r²SCAN+rVV10", "program": "VASP 6.6.1; our DFT code", "as_run": ["QSGW, by VASP on top of our DFT code's G₀W₀, on the structure that r²SCAN+rVV10 relaxed in our DFT code, without spin–orbit coupling or phonons. Starting from HSE06, the levels and orbitals are iterated in both G and the screening."], "by_quantity": ["band gap, least direct gap: QSGW"], "in_general": "Quasiparticle self-consistent GW iterates the levels and orbitals until they reproduce themselves, so it doesn't depend on the starting functional. Its screening lacks the attraction between electrons and holes and is too weak, so its gaps were 0.55 eV wider than measured ones on average over 154 crystals (Großmann and colleagues, 2025). Spin–orbit coupling and phonons, which both narrow gaps, are left out. Our DFT code calculates the first step and VASP the further cycles. Our own scripts extrapolate the first step in plane waves and k-points, add the cycles' change, corrected for their coarse mesh, and interpolate onto denser bands."}, "notes": ["QSGW, by VASP on top of our DFT code's G₀W₀, on the structure that r²SCAN+rVV10 relaxed in our DFT code, without spin–orbit coupling or phonons. Starting from HSE06, the levels and orbitals are iterated in both G and the screening."], "structure": {"cell": {"a": 7.312, "b": 10.14, "c": 6.849, "beta": 105.2}, "sites": [["Sn", "4e", 0.1234, 0.0802, 0.2743], ["Ge", "4e", 0.3177, 0.7093, 0.4966], ["S", "4e", 0.0529, 0.6769, 0.9196], ["S", "4e", 0.2225, 0.5054, 0.415], ["S", "4e", 0.4907, 0.2159, 0.6873]], "relaxed_in": "r²SCAN+rVV10", "starting_structure": "a measured one from the Crystallography Open Database"}, "values": {"band_gap_by_QSGW_in_eV": 2.94, "least_direct_gap_by_QSGW_in_eV": 3.06}, "notes_on_the_results": {"notes": ["Band gap by QSGW: 2.94 eV, indirect, from the zone-boundary point k = (0.5, 0, 0) to Γ. The least direct gap is 3.06 eV, at the zone-boundary point k = (0.5, 0, 0). Here k is in the reciprocal axes of the conventional cell.", "Between the two edge states HSE06 gives a gap of 2.24 eV, one step of GW from it gives 2.74 and QSGW gives 2.94.", "Spin–orbit coupling changes r²SCAN's gap by under 0.02 eV, which isn't included."], "on_the_method": {"caveats": ["The numerical error is about ±0.12 eV, its largest part from interpolating between the mesh's k-points."], "uncertainty_of_the_calculation": {"band gap": "0.12 eV"}}}, "run_times": {"this_calculation": ["Our DFT code, G₀W₀@HSE06 quasiparticle energies with their ground state, 2 runs (20 atoms, 1,205 bands, 100 eV screening cutoff): 66 s (12 k-points) and 3.7 min (2×2×2 k-mesh) on 16 vCPUs.", "Our DFT code, G₀W₀@r²SCAN quasiparticle energies with their ground state, 2 runs (20 atoms, 2 k-points): 37 s (1,205 bands, 100 eV screening cutoff) and 1.7 min (1,305 bands, 105 eV screening cutoff) on 4 vCPUs (Intel Xeon).", "Our DFT code, G₀W₀@r²SCAN quasiparticle energies with their ground state (20 atoms, 2 k-points, 2,467 bands, 165 eV screening cutoff): 46 s on 16 vCPUs (AMD EPYC).", "Our DFT code, G₀W₀@r²SCAN quasiparticle energies with their ground state (20 atoms, 2 k-points, 4,773 bands, 260 eV screening cutoff): 57 s on 60 vCPUs (AMD EPYC).", "Our DFT code, r²SCAN+rVV10 single point with band energies (20 atoms, 20 k-points, bands at 5 k-points): 8 s on 4 vCPUs (AMD EPYC).", "Our DFT code, r²SCAN single point (20 atoms, 20 k-points): 8 s on 4 vCPUs (AMD EPYC).", "Our DFT code, r²SCAN single point (20 atoms, 90 k-points): 15 s on 16 vCPUs (AMD EPYC).", "Our DFT code, r²SCAN single point with band energies, 2 runs (20 atoms, 20 k-points): 9 s (bands at 30 k-points) and 16 s (bands at 78 k-points) on 16 vCPUs (AMD EPYC).", "Our DFT code, r²SCAN single point with band energies (20 atoms, 20 k-points, bands at 10 k-points): 10 s on 4 vCPUs (AMD EPYC).", "Our DFT code, r²SCAN+SOC single point with band energies (20 atoms, 20 k-points, with a search for the band edges over many further k-points): 20 s on 16 vCPUs (AMD EPYC)."]}}